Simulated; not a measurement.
{"formula": "Zr3AlC", "space_group": "Pm-3m", "property": "relaxed structure and formation energy", "method": {"name": "r²SCAN", "program": "dft", "known_error": "On alloys and other crystals with few anions or none in our tests, it missed measured formation enthalpies by 0.05 eV per atom and volumes by 1.5% on average. Its competing phases and elements may have used any of our builds. Put on one zero, their energies agreed within 0.13 meV per atom in nine of ten, but about one magnetic run in fifty ended in another state."}, "notes": ["A learned potential took the relaxation's first steps, and DFT finished it. No distortion of lower symmetry was looked for, except any that an order of spins or orbitals brings, so the crystal may be unstable against one.", "The hull is built from a list of measured and predicted phases of these elements, in the same method. Most of those were relaxed by a learned potential and then loosely by DFT, which in a few left the potential's cell as it was.", "In our tests the cohesive energies of 22 transition metals missed by 0.4 eV per atom on average, and a compound carries its elements' errors in proportion.", "The states at the Fermi level are averaged over about 0.1 eV.", "The formation energy is relative to ω-Zr (lower in r²SCAN than its usual form), fcc Al and graphite."], "structure": {"cell": {"a": 4.518}, "sites": [["Zr", "3c", 0, 0.5, 0.5], ["Al", "1a", 0, 0, 0], ["C", "1b", 0.5, 0.5, 0.5]], "relaxed_in": "r²SCAN", "before_relaxation": {"source": "a calculated one from the Alexandria database", "space_group": "Pm-3m", "cell": {"a": 4.535}, "sites": [["Zr", "3c", 0, 0.5, 0.5], ["Al", "1a", 0, 0, 0], ["C", "1b", 0.5, 0.5, 0.5]]}}, "values": {"formation_energy_eV_per_atom": -0.603, "energy_above_hull_meV_per_atom": 79, "cohesive_energy_eV_per_atom": 6.26, "band_gap_eV": 0.0, "states_at_fermi_level_per_eV_per_atom": 0.41, "unenhanced_sommerfeld_coefficient_mJ_per_K2_per_mol_of_atoms": 0.96, "density_g_per_cm3": 5.63, "volume_Å3_per_atom": 18.45, "magnetic_order": "none", "dimensions_of_bonding": 3, "is_polar": false, "nearest_neighbours_Å": {"Zr–C": 2.26, "Zr–Al": 3.19}, "neighbours": {"Zr": "2 C at 2.26 Å (180° apart), 8 Zr at 3.19 Å and 4 Al at 3.19 Å", "Al": "12 Zr at 3.19 Å [cuboctahedron]", "C": "6 Zr at 2.26 Å [CZr₆ octahedron]"}, "lowest_mixture_of_other_formulas": [{"formula": "Zr3C2", "space_group": "Fddd", "share_of_atoms": 0.5, "formation_energy_eV_per_atom": -0.885, "structure_is_from": "OQMD"}, {"formula": "Zr4Al3", "space_group": "P6/mmm", "share_of_atoms": 0.42, "formation_energy_eV_per_atom": -0.512, "structure_is_from": "the Materials Project"}, {"formula": "Zr3Al", "space_group": "Pm-3m", "share_of_atoms": 0.08, "formation_energy_eV_per_atom": -0.309, "structure_is_from": "the Materials Project"}], "energy_above_that_mixture_meV_per_atom": 79}, "notes_on_the_results": {"notes": ["Another structure of this formula, one from Alexandria in space group Cmcm, lies 77 meV per atom below the crystal. That structure has a formation energy of −0.680 eV per atom and 18.2 Å³ per atom, and is listed with 10 atoms in its primitive cell. On its own mesh of k-points, that structure's gap is zero in r²SCAN.", "The relaxed crystal is itself among the listed phases, one built by analogy with a form of Ti₃AlC.", "No lower state came from starting with parallel spins."]}, "run_times": {"relaxation_and_ground_state": ["The learned potential PET-MAD, first guess at the structure, which DFT may not use (5 atoms): 13 s on 4 vCPUs (AMD EPYC).", "r²SCAN single point, 5 runs (5 atoms): from 3 s (5×5×5 k-mesh, spin-polarised) to 4 s (11×11×11 k-mesh) on 4 vCPUs (AMD EPYC), summing to 17 s.", "r²SCAN relaxation (5 atoms, 500 k-points, 4 steps): 4 s on 4 vCPUs (AMD EPYC).", "r²SCAN single point with band energies (5 atoms, 500 k-points, bands at 118 k-points): 4 s on 4 vCPUs (AMD EPYC).", "Together these used 2.5 vCPU-minutes."]}}